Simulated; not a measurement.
{"formula": "BaPt4Ge4", "space_group": "I4/m", "property": "Bader charges", "method": {"name": "r²SCAN, with Bader's analysis of the density", "program": "our DFT code", "known_error": "In our tests on over 100 crystals, our DFT code's and VASP's mean charges of an element differed by 0.01 e in the median, and by about 0.3 e at most, in perchlorates, where our DFT code's match a calculation with all the electrons."}, "notes": ["A Bader charge is not an oxidation state: in a salt it's usually smaller, and in an alloy it also counts how the atoms share the space.", "Our own script averages the atoms' charges, and gives any maximum of the density on a bond between two like atoms of a non-metal or metalloid to those atoms.", "Electrons between the atoms, as in an electride, count as an atom's unless the density has a maximum there.", "The values leave out spin–orbit coupling."], "values": {"mean_charges_e": {"Ba": 1.42, "Pt": -0.9, "Ge": 0.55}, "mean_basin_volumes_Å3": {"Ba": 27.4, "Pt": 24.1, "Ge": 14.5}}, "structure": {"cell": {"a": 8.743, "c": 4.762}, "sites": [["Ba", "2a", 0, 0, 0], ["Pt", "8h", 0.1899, 0.3385, 0], ["Ge", "8h", 0.127, 0.614, 0]], "relaxed_in": "r²SCAN", "starting_structure": "a calculated one, made by putting other elements into a structure from the Materials Project or the Crystallography Open Database and relaxing it with the learned potential PET-OMat"}, "ground_state": {"method": "r²SCAN", "program": "our DFT code", "energy_above_hull_meV_per_atom": 23, "magnetic_order": "none"}, "notes_on_the_results": {"notes": ["The remaining notes are on the crystal's structure and ground state.", "The crystal's relaxation began in space group I4 with 9 atoms in the primitive cell, and ended within 0.03 Å of the higher symmetry of space group I4/m."]}, "run_times": {"this_property": ["Our DFT code, r²SCAN single point with Bader charges (9 atoms, 648 k-points): 51 s on 4 vCPUs (AMD EPYC)."]}}